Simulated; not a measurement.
{"formula": "InGaO3", "space_group": "P6_3/mmc", "property": "core-level shift in X-ray photoemission", "of": {"line": "O 1s", "reference": "IrO₂, in space group 136"}, "method": {"name": "r²SCAN without spin–orbit coupling, with a core electron taken out of one atom in a supercell of 90 atoms, and the valence electrons relaxed (ΔSCF). Our own script subtracts the reference crystal's result", "program": "VASP 6.6.1, with our DFT code and pydefect 0.10.1 for a charged supercell's images", "known_error": "In our tests on 16 lines of oxides with a gap, 11 shifts were 0.4 to 1.5 eV above the measured ones, by 1.1 on average, and the others, which were Ti's and those of the narrow-gap Bi₂O₂Se, were up to 0.8 below them."}, "notes": ["The hole leaves the supercell charged. The screening part includes a correction of +0.48 eV for its periodic images, with the electrons' permittivity of 4.1 that our DFT code gives in r²SCAN.", "Counted from the valence band's top, as the known error's measurements of such crystals are too, a shift tells as much of that top as of the atom's charge. Counted from the Fermi level, as most spectra are, the line would lie higher by up to that top's real distance from the conduction band. The top is r²SCAN's, whose error differs between kinds of state, so a small shift between two crystals with unlike tops may be the functional's.", "The sites of O are numbered as the structure lists them, and a value without a site is the mean over its atoms.", "A positive shift is a higher binding energy than the reference's. The initial-state part is from the level's depth in the ground state, and the screening part is positive where the hole is screened less well than in the reference. Satellites, vibrations and surfaces are left out.", "The level's depth is from the crystal's own cell, and the screening part from two runs of the supercell with the same settings, with the hole and without. There the hole's atom is a species of its own, and the others may have softer PAW files.", "The reference was calculated at its measured structure.", "The remaining notes are on the crystal's structure and ground state.", "The gap of an oxide of Zn, Cd, In or tetravalent Sn in r²SCAN is often half the real one."], "structure": {"cell": {"a": 3.321, "c": 12.045}, "sites": [["In", "2a", 0, 0, 0], ["Ga", "2c", "1/3", "2/3", 0.25], ["O", "2b", 0, 0, 0.25], ["O", "4f", "1/3", "2/3", 0.0875]], "relaxed_in": "r²SCAN", "starting_structure": "a measured one from the Crystallography Open Database"}, "values": {"binding_energy_from_the_valence_band_top_eV": 528.21, "binding_energy_shift_eV": -1.79, "initial_state_part_eV": -3.36, "screening_part_eV": 1.56, "binding_energy_from_the_valence_band_top_by_site_eV": {"O1": 528.53, "O2": 528.04}, "binding_energy_shift_by_site_eV": {"O1": -1.47, "O2": -1.96}, "initial_state_part_by_site_eV": {"O1": -3.2, "O2": -3.44}, "screening_part_by_site_eV": {"O1": 1.73, "O2": 1.48}, "counted_from": "the valence band's top", "reference_counted_from": "the Fermi level"}, "ground_state": {"method": "r²SCAN", "program": "our DFT code", "energy_above_hull_meV_per_atom": 0, "magnetic_order": "none"}, "run_times": {"this_property": ["Our DFT code, r²SCAN DFPT permittivity and Born charges with their ground state (10 atoms, 243 k-points, 243-point k-mesh for the density and further k-points of its own for the field's response): 17 s on 16 vCPUs (AMD EPYC).", "pydefect, image-charge correction: 2 s on 4 vCPUs (AMD EPYC).", "Its runs, timed or not, include those on its reference."]}}